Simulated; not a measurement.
{"formula": "BaGdAgTe2Se", "space_group": "Cmcm", "property": "electric field gradients and quadrupole couplings", "method": {"name": "r²SCAN+rVV10", "program": "dft", "known_error": "In our tests on 74 crystals, none a known magnet or with a U, 83 quadrupole couplings lay typically 10% from the measured ones, but small ones can be far off, and in four salts with nearly degenerate d orbitals Fe's Mössbauer splittings were mostly 1.6 to 3 times too large."}, "notes": ["The gradients are for atoms at rest. Vzz is the tensor's principal value of largest size. A coupling is the size of eQVzz/h, for the isotope's tabulated quadrupole moment Q (Stone, IAEA, INDC(NDS)-0833, 2021).", "Spin–orbit coupling is left out, which can move the gradients at and beside Gd and Te. In our tests it moved some heavy elements' by next to nothing, and Bi's in Bi₂Se₃ by over half.", "The gradient at Gd is less sure than the known error says: in our tests on three metals, Gd's was 0.4 to 1.6 times the measured one.", "The gradients are those of the magnetic state, whose order, uneven filling of the orbitals or slight distortion can give a site a gradient or an asymmetry that the structure's symmetry forbids. Where it makes a site's atoms differ, the largest is given. An NQR line leaves out the hyperfine field of that order, which would split it.", "The remaining notes are on the crystal's structure and ground state.", "Without spin–orbit coupling, a narrow gap in r²SCAN+rVV10 of a compound of Sb, Te, Hg or Tl can be too wide as well as too narrow.", "With spin–orbit coupling a gap in r²SCAN+rVV10 is usually too narrow, so it needn't be nearer the real one than the gap without.", "r²SCAN+rVV10 can choose the wrong magnetic order, or give one to a crystal that really has none."], "caution": "Some of these results are doubtful; see the notes after them.", "structure": {"cell": {"a": 4.47, "b": 14.803, "c": 10.985}, "sites": [["Ag", "4c", 0, 0.4738, 0.25], ["Ba", "4c", 0, 0.7372, 0.25], ["Gd", "4a", 0, 0, 0], ["Te", "8f", 0, 0.3575, 0.0526], ["Se", "4c", 0, 0.0735, 0.25]], "relaxed_in": "r²SCAN+rVV10", "starting_structure": "a calculated one from the Open Quantum Materials Database"}, "values": {"sites": {"Ag": {"Vzz_1e21_V_per_m2": -0.99, "asymmetry": 0.11}, "Ba": {"Vzz_1e21_V_per_m2": 0.98, "asymmetry": 0.03, "Vzz_axis": "along b", "isotope": "137Ba", "quadrupole_coupling_size_MHz": 5.6, "highest_NQR_line_MHz": 2.8}, "Gd": {"Vzz_1e21_V_per_m2": -2.9, "asymmetry": 0.94, "isotope": "155Gd", "quadrupole_coupling_size_MHz": 89.1, "highest_NQR_line_MHz": 50.7}, "Te": {"Vzz_1e21_V_per_m2": 12.9, "asymmetry": 0.11}, "Se": {"Vzz_1e21_V_per_m2": 8.34, "asymmetry": 0.96}}}, "ground_state": {"method": "r²SCAN+rVV10", "program": "dft", "energy_above_hull_meV_per_atom": 1, "magnetic_order": "antiferromagnetic", "kind_of_order_is_decided_in_this_method": false}, "notes_on_the_results": {"notes": ["Where the asymmetry is near 1, Vzz's sign and axis say little.", "The remaining notes are on the crystal's structure and ground state.", "The magnetic order is undecided, since the lowest states are too close to rank with confidence.", "The gap depends on the order: in r²SCAN+rVV10 and on the same k-points, another state, with a net moment of 7.0 μB per formula unit, has a gap that is 0.22 eV narrower.", "The ground state's band edges weren't searched for again with spin–orbit coupling, so its gap with that may be too wide."]}, "run_times": {"this_property": ["r²SCAN+rVV10 single point with electric field gradients (24 atoms, 90 k-points, spin-polarised): 2.5 min on 16 vCPUs (Intel Xeon)."]}}